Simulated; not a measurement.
{"formula": "K2Cu3RhF12", "space_group": "C2", "property": "magnetic ground state among collinear orders", "method": {"name": "r²SCAN", "program": "dft", "known_error": "On insulators without a U in our tests, it told rightly whether a magnet has a net moment or is an antiferromagnet in 124 of 135, missed measured ordered moments by 0.4 μB on average, and gave an order to 9 of 22 that really have none. Its competing phases and elements may have used any of our builds. Put on one zero, their energies agreed within 0.13 meV per atom in nine of ten, but about one magnetic run in fifty ended in another state."}, "notes": ["The moments are spins alone, and a site's is that within a sphere whose radius is about 0.4 of its atom's shortest bond. That holds only a third to three quarters of a 4d or 5d ion's spin.", "A label such as Cu1 counts that element's sites, in the structure's order."], "caution": "Some of these results are doubtful; see the notes after them.", "values": {"magnetic_order": "antiferromagnetic", "kind_of_order_is_decided_in_this_method": false, "net_moment_μB_per_formula_unit": 0.0, "site_moments_μB": {"Cu1": [0.84, -0.84], "Cu2": [0.81, -0.81], "Rh": [0.37, -0.37], "F5": [0.12, -0.12], "F4": [0.04, -0.04], "F1": [0.04, -0.04]}, "list_of_orders": [{"order": "the ground state's order (spins opposed in 2/3 of the Cu–Cu pairs at 3.48 Å, 1/3 of the Cu–Rh pairs at 3.78 Å and 1/3 of the Cu–Cu pairs at 6.03 Å)", "energy_meV_per_magnetic_atom": -7.8}, {"order": "spins opposed in 2/3 of the Cu–Cu pairs at 3.48 Å, 1/3 of the Cu–Rh pairs at 3.78 Å and 2/3 of the Cu–Cu pairs at 6.03 Å", "energy_meV_per_magnetic_atom": -6.3}, {"order": "spins opposed in 1/3 of the Cu–Cu pairs at 3.48 Å, 1/6 of the Cu–Rh pairs at 3.78 Å and 2/3 of the Cu–Cu pairs at 6.03 Å", "energy_meV_per_magnetic_atom": -4.6}, {"order": "parallel spins", "energy_meV_per_magnetic_atom": 0}]}, "structure": {"cell": {"a": 12.114, "b": 7.002, "c": 7.585, "beta": 122.02}, "sites": [["K", "4c", 0.0936, 0, 0.3214], ["Cu", "2a", 0, 0.5593, 0], ["Cu", "4c", 0.2467, 0.317, 0.9979], ["Rh", "2b", 0, 0.5721, 0.5], ["F", "4c", 0.0782, 0.5779, 0.3344], ["F", "4c", 0.1182, 0.7774, 0.6636], ["F", "4c", 0.1198, 0.7604, 0.0554], ["F", "4c", 0.1225, 0.3725, 0.6668], ["F", "4c", 0.1232, 0.3625, 0.0735], ["F", "4c", 0.18, 0.0653, 0.9357]], "relaxed_in": "r²SCAN", "starting_structure": "a calculated one from the Alexandria database"}, "ground_state": {"method": "r²SCAN", "program": "dft", "energy_above_hull_meV_per_atom": 31}, "notes_on_the_results": {"notes": ["By their coarse meshes of k-points, the list's energies can be several meV off.", "The crystal's relaxation began in space group R-3m with 18 atoms in the primitive cell, and didn't keep that symmetry.", "The magnetic order is undecided, since the lowest states are too close to rank with confidence. One of them has a net moment of 2.0 μB per formula unit, and the values are for another. Spins are parallel out to 3.44 Å, and opposed in all of the Cu2–Cu2 pairs at 3.50 Å and in all of the Cu1–Cu2 pairs at 3.55 Å. The spins form (010) layers 1.8 Å apart, two up and two down.", "This is the lowest state found from 11 collinear starts. The list's distances and energies, per Cu or Rh atom, are from rougher runs with fewer k-points, on the structure relaxed from parallel spins. With the two compared states relaxed and with the full k-points, this state lies 16.1 meV per Cu or Rh atom below parallel spins. The list leaves out further states, from −0.2 up.", "Without a U, the gap in r²SCAN of a compound with moments on an open d shell can be several times too narrow.", "The ground state leaves out spin–orbit coupling, which is strong on Rh, and can change or remove the moments, and with them the order and any gap."]}}